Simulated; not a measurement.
{"formula": "RbAg2NbSe4", "space_group": "Ama2", "property": "relaxed structure and formation energy", "method": {"name": "r²SCAN+rVV10", "program": "dft"}, "notes": ["A learned potential took the relaxation's first steps, and DFT finished it. No distortion of lower symmetry was looked for, except any that an order of spins or orbitals brings, so the crystal may be unstable against one.", "The hull is built from a list of measured and predicted phases of these elements, in the same method. Most of those were relaxed by a learned potential and then loosely by DFT, which in a few left the potential's cell as it was.", "In our tests the cohesive energies of 22 transition metals missed by 0.4 eV per atom on average, and a compound carries its elements' errors in proportion.", "A label such as Ag1 counts that element's sites, in the structure's order.", "The formation energy is relative to bcc Rb, fcc Ag, bcc Nb and trigonal Se.", "Our list of phases has no other structure of this formula, so none was compared.", "r²SCAN+rVV10 puts Cu's and Ag's filled d levels too high, so such a compound's gap is typically 0.6 to 1.1 eV too narrow, and can close."], "values": {"formation_energy_eV_per_atom": -0.763, "energy_above_hull_meV_per_atom": 5, "cohesive_energy_eV_per_atom": 3.86, "band_gap_eV": 1.68, "gap_is_direct": false, "least_direct_gap_eV": 1.69, "density_g_per_cm3": 4.99, "volume_Å3_per_atom": 29.51, "magnetic_order": "none", "dimensions_of_bonding": 3, "is_polar": true, "nearest_neighbours_Å": {"Nb–Se": 2.41, "Ag–Se": 2.6, "Rb–Se": 3.53}, "neighbours": {"Rb": "9 Se at 3.53 to 4.04 Å [2 more Se at 4.41 Å]", "Ag1 and Ag2": "4 Se at 2.60 to 2.65 Å and 2 Nb at 3.02 to 3.03 Å [AgSe₄, with angles of 98 to 132°]", "Nb": "4 Se (1 at 2.41, 2 at 2.45 and 1 at 2.48 Å) and 4 Ag (1 at 3.02 and 3 at 3.03 Å) [NbSe₄ tetrahedron]", "Se1": "1 Nb at 2.41 Å, 1 Ag at 2.60 Å (Nb–Se–Ag 74°) and 4 Rb (1 at 3.53, 1 at 3.74 and 2 at 4.04 Å)", "Se2": "1 Nb at 2.48 Å, 3 Ag (1 at 2.62 and 2 at 2.65 Å) and 1 Rb at 3.77 Å", "Se3": "1 Nb at 2.45 Å, 2 Ag at 2.60 and 2.61 Å and 2 Rb at 3.63 and 3.94 Å"}, "shortest_distances_of_other_pairs_Å": {"Ag–Ag": 3.97}, "lowest_mixture_of_other_formulas": [{"formula": "Rb2AgNbSe4", "space_group": "Fddd", "share_of_atoms": 0.5, "formation_energy_eV_per_atom": -1.077, "structure_is_from": "the Materials Project"}, {"formula": "Ag2Se", "space_group": "P2_12_12_1", "share_of_atoms": 0.281, "formation_energy_eV_per_atom": -0.125, "structure_is_from": "the Materials Project"}, {"formula": "NbSe3", "space_group": "P2_1/m", "share_of_atoms": 0.125, "formation_energy_eV_per_atom": -0.801, "structure_is_from": "the Materials Project"}, {"formula": "NbSe2", "space_group": "P6_3/mmc", "share_of_atoms": 0.094, "formation_energy_eV_per_atom": -1.009, "structure_is_from": "the Materials Project"}], "energy_above_that_mixture_meV_per_atom": 5}, "structure": {"cell": {"a": 7.944, "b": 19.639, "c": 6.052}, "sites": [["Rb", "4b", 0.25, 0.18, 0], ["Ag", "4a", 0, 0, 0.2944], ["Ag", "4b", 0.25, 0.3831, 0.2409], ["Nb", "4b", 0.25, 0.3847, 0.7406], ["Se", "4b", 0.25, 0.2826, 0.521], ["Se", "4b", 0.25, 0.4882, 0.5068], ["Se", "8c", -0.005, 0.3792, 0.9683]], "relaxed_in": "r²SCAN+rVV10", "before_relaxation": {"source": "a guess, made by putting other elements into another crystal's structure, and relaxing or resizing it with learned potentials", "space_group": "Ama2", "cell": {"a": 8.19, "b": 19.78, "c": 6.1}, "sites": [["Rb", "4b", 0.25, 0.1855, 0], ["Ag", "4a", 0, 0, 0.2707], ["Ag", "4b", 0.25, 0.3853, 0.2272], ["Nb", "4b", 0.25, 0.3862, 0.7265], ["Se", "4b", 0.25, 0.2849, 0.5079], ["Se", "4b", 0.25, 0.4891, 0.4963], ["Se", "8c", 0.0026, 0.38, 0.9521]]}}, "notes_on_the_results": {"notes": ["Through its 4 Se, Ag1 shares edges with 2 Nb, and corners with 6 Ag (Ag–Se–Ag 97 to 118°). Through its 4 Se, Ag2 shares edges with 2 Nb, and corners with 4 Ag (Ag–Se–Ag 103 to 118°). Through its 4 Se, Nb shares edges with 4 Ag. That count leaves out Rb.", "No moments survive from a start with parallel spins.", "The band gap is indirect, from the zone-boundary point k = (0, 0.5, 0.5) to a point near k = (0, 0, 0.44). At their nearest, the two edges' k-points lie 0.17 Å⁻¹ apart. The least direct gap lies at the zone-boundary point k = (0, 0.5, 0.5). Here k is in the reciprocal axes of the conventional cell."], "on_the_method": {"known_error": "On compounds with a large volume per atom in our tests, it missed measured formation enthalpies by 0.06 eV per atom and volumes by 1.7% on average. Its competing phases and elements may have used any of our builds. Put on one zero, their energies agreed within 0.13 meV per atom in nine of ten, but about one magnetic run in fifty ended in another state."}}, "run_times": {"relaxation_and_ground_state": ["The learned potential PET-MAD, first guess at the structure, which DFT may not use (16 atoms): 15 s on 4 vCPUs (AMD EPYC).", "r²SCAN+rVV10 single point (16 atoms, 24 k-points, spin-polarised): 48 s on 4 vCPUs (Intel Xeon).", "r²SCAN+rVV10 single point (16 atoms, 96 k-points): 29 s on 16 vCPUs (Intel Xeon).", "r²SCAN+rVV10 relaxation (16 atoms, 24 k-points, 7 steps): 22 s on 16 vCPUs (Intel Xeon).", "r²SCAN+rVV10 single point with band energies, 2 runs (16 atoms, 24 k-points): 32 s (bands at 40 k-points) and 34 s (bands at 50 k-points) on 16 vCPUs (Intel Xeon).", "Together these used 35 vCPU-minutes."]}}